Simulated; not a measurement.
{"formula": "SrMgPd2In4", "space_group": "Amm2", "property": "electric field gradients and quadrupole couplings", "method": {"name": "r²SCAN", "program": "our DFT code", "known_error": "In our tests on 74 crystals, 83 quadrupole couplings of various elements lay typically 10% from the measured ones, and within 25% four times in five, though small ones can be far off."}, "notes": ["The gradients are for atoms at rest. Vzz is the tensor's principal value of largest size. A coupling is the size of eQVzz/h, for the isotope's tabulated quadrupole moment Q (Stone, IAEA, INDC(NDS)-0833, 2021). A site's number counts its element's sites in the structure's order.", "Spin–orbit coupling is left out, which can move the gradients at and beside In. In our tests it moved some heavy elements' by next to nothing, and Bi's in Bi₂Se₃ by over half."], "caution": "Some of these results are doubtful; see the notes after them.", "structure": {"cell": {"a": 7.935, "b": 4.467, "c": 10.19}, "sites": [["Sr", "2a", 0, 0, 0], ["Mg", "2b", 0.5, 0, 0.1295], ["Pd", "2a", 0, 0, 0.2843], ["Pd", "2b", 0.5, 0, 0.8539], ["In", "4c", 0.2091, 0, 0.7074], ["In", "4c", 0.3105, 0, 0.4171]], "relaxed_in": "r²SCAN", "starting_structure": "a calculated one from the Open Quantum Materials Database"}, "values": {"sites": {"Sr": {"Vzz_1e21_V_per_m2": 4.92, "asymmetry": 0.35, "isotope": "87Sr", "quadrupole_coupling_size_MHz": 36.3, "highest_NQR_line_MHz": 5.99}, "Mg": {"Vzz_1e21_V_per_m2": -1.42, "asymmetry": 0.87, "isotope": "25Mg", "quadrupole_coupling_size_MHz": 6.81, "highest_NQR_line_MHz": 1.84}, "Pd1": {"Vzz_1e21_V_per_m2": 9.8, "asymmetry": 0.09, "isotope": "105Pd", "quadrupole_coupling_size_MHz": 156, "highest_NQR_line_MHz": 46.8}, "Pd2": {"Vzz_1e21_V_per_m2": 3.11, "asymmetry": 0.8, "isotope": "105Pd", "quadrupole_coupling_size_MHz": 49.6, "highest_NQR_line_MHz": 13.6}, "In1": {"Vzz_1e21_V_per_m2": -5.51, "asymmetry": 0.53, "Vzz_axis": "towards a neighbouring Pd", "isotope": "115In", "quadrupole_coupling_size_MHz": 103, "highest_NQR_line_MHz": 16.8}, "In2": {"Vzz_1e21_V_per_m2": 9.38, "asymmetry": 0.21, "Vzz_axis": "at 82° to its shortest bond (to Pd)", "isotope": "115In", "quadrupole_coupling_size_MHz": 175, "highest_NQR_line_MHz": 29.1}}}, "ground_state": {"method": "r²SCAN", "program": "our DFT code", "energy_above_hull_meV_per_atom": 65, "magnetic_order": "none"}, "notes_on_the_results": {"notes": ["By Löwdin's projections, In1's p orbital along the axis of Vzz holds 0.78 electrons, and the two across it 0.72 each on average; In2's p orbital along the axis of Vzz holds 0.72 electrons, and the two across it 0.80 each on average. These counts move charge from anions to cations, so they compare only between sites with like neighbours, and to about 0.03 electron. In our tests an imbalance of under 0.2 electron followed the gradient poorly.", "The gradient at Pd1 and Pd2 is what is left of large parts that cancel. In our repeats of gradients over 0.3 × 10²¹ V/m² that passed our other checks, our DFT code's and VASP's sizes differed by over a quarter at 3 of 36 sites of Pd and 12 of 55 of Pt.", "At Sr, Mg, Pd1 and Pd2, a coarser mesh of k-points may change the gradient by up to a quarter, or by 0.04 × 10²¹ V/m² where it is small.", "Where the asymmetry is near 1, Vzz's sign and axis say little."]}, "run_times": {"this_property": ["Our DFT code, r²SCAN single point with electric field gradients, 2 runs (8 atoms): 19 s (1,024 k-points) and 31 s (2,240 k-points) on 16 vCPUs (AMD EPYC).", "Our DFT code, r²SCAN single point (8 atoms, 540 k-points): 51 s on 4 vCPUs (AMD EPYC).", "Together these used 17 vCPU-minutes."]}}